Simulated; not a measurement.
{"material": "amorphous SiO₂/largely crystalline HfO₂ with an oxide layer of 75% Ti and 25% Pr", "family": "dipole layers between amorphous silica and largely crystalline hafnia", "design": {"dopant": "Ti", "codopant": "Pr", "share": 25}, "added_cations_1e14_per_cm2": {"Pr": 1.81, "Ti": 5.44}, "method": "Learned potentials made this structure. NEP89 quenched the two films, and PET-MAD relaxed them, and then, with every mass set to 25 u, melted the middle of the stack at 5000 K, held it at 3200 K for 4.5 ps, cooled it to 1400 K in 9 ps and then to 100 K, and relaxed it. r²SCAN in our DFT code at 500 eV (PAW, Γ point, dipole correction) then relaxed it for up to 12 steps, towards 0.12 eV/Å. Atoms tagged 0 stayed where the potentials put them, and those tagged 2 moved as one body. The undoped stacks' and crystalline oxides' values were calculated beforehand in our DFT code, with the same PAW files. A threshold shift is the vacuum step of a blank, which is the same stack with a layer of HfO₂, less this stack's. The learned potential is poor for open 4f shells, so it melted La in place of Pr, and only the DFT relaxation tells the two apart. There Pr is trivalent, with its 4f electrons held in the core, so their levels are left out of the gap.", "check_against_measurements": "This method missed its check: for six elements, differences between mean shifts were 0.32 V off, where 0.25 was allowed and predicting no change gives 0.44. That supports a large change's direction, and not its size. The other quantities are unchecked. No measured shift was compared for Pr. Measured with Ti alone, in other stacks: about +0.25 V for 1 nm of its oxide (Maeng et al., Applied Physics Letters 96, 082905, 2010).", "limits": "There is no silicon channel, gate metal or fixed charge, and the layer was put at the interface by hand. The potentials have no explicit long-range electrostatics. PET-MAD's energies favour large dipoles more than r²SCAN's do, so it probably exaggerates differences between layers. The slab's free faces can set its gap. The melt's height is fixed by an assumed volume for each oxide, which the added thickness mostly repeats.", "note": "This is one small glass. Its step scatters from glass to glass by 0.6 to 1.2 V, depending on the layer, so only the mean of many is a prediction. A state's shares are as our DFT code divides it among the atoms, and another division would give other shares.", "caution": "Some of these results are doubtful; see the notes after them.", "zero_of_the_shifts": "The blank only adds HfO₂ to HfO₂, which should shift nothing, yet its vacuum step lies 0.26 ± 0.05 V from that of the stack with no layer, for an unknown cause. So the zero of these shifts is unsure by about that much, and those from the blank were mostly more negative than the measured ones. This layer's mean shift is negative from the blank and positive from the stack with no layer, so the calculation doesn't show which way it moves a threshold.", "threshold_shift_of_all_cells_V": {"mean": -0.144, "standard_error": 0.068, "cells": 127, "mean_from_the_stack_with_no_layer": 0.122}, "r2SCAN": {"vacuum_step_hafnia_less_silica_eV": -1.537, "slab_gap_eV": 3.214, "highest_filled_state_shares": {"O": 0.95, "Si": 0.03, "Hf": 0.0, "Ti": 0.01, "Pr": 0.01}, "lowest_empty_state_shares": {"O": 0.2, "Si": 0.0, "Hf": 0.03, "Ti": 0.76, "Pr": 0.0}, "threshold_shift_V": 0.572, "largest_force_left_eV_per_angstrom": 0.089, "dopants": {"Pr": {"effective_coordination_number": 4.83, "oxygen_bond_angstrom": 2.384, "share_of_its_oxygens_on_Si": 0.22, "share_of_its_oxygens_on_Hf": 0.78}, "Ti": {"effective_coordination_number": 4.57, "oxygen_bond_angstrom": 1.891, "share_of_its_oxygens_on_Si": 0.28, "share_of_its_oxygens_on_Hf": 0.76}}, "Si_O_Si_bridges": 42, "oxygens_on_one_Si": 12, "O_O_bonds": 0}, "HSE06_on_that_structure": {"vacuum_step_hafnia_less_silica_eV": -1.655, "slab_gap_eV": 4.502}, "structure_from_the_learned_potentials": {"cell_angstrom": [10.5, 10.5, 29.0], "elements": "O Si Si Si O O O Si O O O O O O O Si O O Si Si O O Si O O Si O O Si O Si O Si O Si O O O Si O O O O O Si Si O O O Si O O O O Si O O Si O O O O O Si O Si O Si Si Si O O O O Hf O O O Hf Hf O Hf O Hf Hf O O Hf O O O O Hf O O O O Hf Hf O O O Hf O O Hf O O O O Hf O Hf Hf O O Hf Hf Hf O O O O O O O O O Hf O O Hf Hf Hf Hf O O O O Hf O O O O Ti O O O O Ti O O O O Pr Ti O O Ti Pr O O O O Ti Ti O", "tags": "00010101100101010011101101110001011110000001000010010101011110101100010112121211111222221212111212222222112122211212121121221211112122121122211111111111111111111111111", "positions_angstrom": [[7.743, 0.365, 5.539], [9.655, 6.299, 8.158], [7.18, 1.645, 6.414], [9.74, 5.74, 11.152], [1.966, 5.513, 5.741], [2.704, 3.994, 9.655], [10.245, 7.582, 7.372], [2.745, 9.198, 10.196], [1.048, 2.442, 10.891], [6.762, 8.245, 5.344], [7.498, 1.3, 7.992], [10.209, 10.497, 10.612], [8.402, 5.485, 7.507], [10.312, 5.881, 17.722], [0.429, 5.288, 8.079], [6.46, 10.13, 14.896], [3.124, 0.401, 6.765], [3.268, 7.054, 7.503], [2.51, 0.267, 12.573], [1.826, 3.863, 11.007], [8.657, 4.65, 11.614], [9.973, 4.476, 5.787], [4.85, 7.302, 10.938], [3.608, 2.484, 17.592], [5.882, 6.712, 7.332], [2.53, 7.83, 12.577], [4.314, 8.728, 10.351], [7.463, 10.283, 10.074], [1.796, 0.036, 7.635], [5.55, 1.588, 6.214], [4.544, 6.226, 8.09], [3.9, 6.956, 12.283], [3.195, 3.532, 8.182], [9.394, 6.495, 9.735], [10.358, 7.282, 13.678], [0.984, 7.94, 16.08], [1.492, 7.057, 13.535], [1.057, 1.199, 8.53], [6.973, 10.341, 8.541], [4.412, 6.795, 5.205], [4.245, 4.676, 7.707], [9.366, 8.758, 5.353], [4.045, 2.17, 8.29], [5.084, 7.338, 17.651], [7.913, 9.271, 5.933], [8.308, 4.665, 6.11], [7.144, 5.593, 5.306], [2.264, 9.379, 8.681], [0.751, 5.074, 11.142], [2.872, 6.86, 5.925], [5.365, 10.351, 8.183], [4.747, 6.299, 9.689], [7.734, 9.245, 7.582], [2.534, 0.117, 10.934], [6.051, 6.814, 5.72], [9.201, 1.977, 9.863], [7.751, 3.126, 6.084], [8.682, 0.661, 10.723], [5.458, 3.303, 12.777], [3.631, 1.359, 12.887], [1.919, 8.075, 11.068], [1.903, 3.441, 7.17], [8.371, 1.025, 12.263], [0.908, 4.65, 6.647], [2.814, 3.809, 12.298], [3.933, 2.94, 13.139], [0.64, 10.018, 6.664], [0.274, 8.526, 6.173], [4.538, 0.976, 7.332], [0.271, 1.425, 9.923], [1.712, 7.989, 5.535], [6.098, 9.21, 13.572], [8.737, 4.136, 19.439], [2.167, 5.828, 21.974], [9.863, 2.415, 19.639], [10.14, 2.333, 21.767], [6.241, 8.904, 16.002], [2.168, 9.328, 21.977], [4.729, 2.328, 19.553], [7.206, 7.958, 17.923], [8.601, 4.11, 16.159], [9.872, 5.95, 19.647], [10.373, 0.4, 15.852], [3.633, 9.327, 23.374], [6.298, 0.584, 22.272], [7.413, 2.335, 21.975], [4.885, 5.833, 21.79], [6.298, 7.582, 22.273], [6.151, 9.725, 18.278], [4.928, 0.581, 23.747], [8.655, 7.738, 16.415], [7.744, 4.084, 23.791], [9.808, 9.318, 19.689], [6.0, 4.036, 19.649], [0.746, 4.095, 19.971], [7.41, 9.334, 21.977], [0.64, 2.149, 18.107], [3.633, 2.327, 23.374], [8.89, 2.332, 23.355], [10.182, 7.583, 23.722], [7.742, 0.585, 23.79], [10.139, 5.832, 21.767], [3.632, 5.827, 23.372], [4.885, 9.333, 21.791], [0.575, 7.568, 20.167], [10.007, 2.506, 16.25], [2.485, 7.577, 23.79], [8.598, 7.548, 19.428], [2.485, 4.077, 23.79], [4.929, 7.579, 23.747], [1.053, 0.578, 22.255], [2.573, 5.528, 17.637], [9.696, 0.42, 13.808], [1.053, 4.077, 22.252], [5.479, 0.866, 15.291], [2.485, 0.577, 23.795], [1.095, 5.952, 16.314], [8.89, 5.831, 23.355], [2.048, 3.641, 18.219], [8.721, 0.671, 19.986], [10.184, 4.079, 23.723], [8.582, 2.107, 17.845], [10.181, 0.582, 23.723], [4.929, 4.081, 23.748], [3.623, 0.572, 19.571], [4.886, 2.334, 21.791], [6.127, 0.691, 20.215], [5.993, 7.673, 20.1], [2.24, 9.925, 18.649], [3.301, 9.604, 16.966], [2.168, 2.326, 21.976], [4.933, 9.402, 19.791], [1.053, 7.578, 22.252], [8.889, 9.332, 23.355], [7.23, 3.809, 17.912], [7.412, 5.833, 21.975], [9.938, 8.781, 14.17], [6.123, 1.957, 18.046], [7.743, 7.582, 23.789], [6.298, 4.083, 22.273], [10.138, 9.332, 21.767], [3.357, 3.802, 19.76], [0.85, 0.322, 20.098], [4.346, 7.368, 14.81], [7.401, 0.624, 18.635], [7.965, 0.104, 14.891], [9.562, 2.378, 14.313], [9.717, 6.962, 12.248], [3.212, 8.418, 19.463], [10.094, 9.067, 16.317], [6.225, 7.212, 11.766], [2.953, 9.288, 13.155], [3.722, 3.107, 14.764], [0.437, 9.286, 18.032], [4.264, 5.996, 19.449], [5.793, 7.416, 13.598], [9.98, 6.097, 14.787], [8.514, 9.701, 17.955], [8.264, 5.957, 15.821], [7.668, 3.427, 13.121], [7.085, 6.264, 14.449], [1.014, 3.858, 16.249], [1.052, 0.577, 13.137], [7.296, 5.889, 17.494], [4.782, 2.436, 16.082], [4.48, 8.362, 16.327], [5.938, 3.758, 16.282]]}, "structure_after_r2SCAN": {"cell_angstrom": [10.5, 10.5, 29.0], "elements": "O Si Si Si O O O Si O O O O O O O Si O O Si Si O O Si O O Si O O Si O Si O Si O Si O O O Si O O O O O Si Si O O O Si O O O O Si O O Si O O O O O Si O Si O Si Si Si O O O O Hf O O O Hf Hf O Hf O Hf Hf O O Hf O O O O Hf O O O O Hf Hf O O O Hf O O Hf O O O O Hf O Hf Hf O O Hf Hf Hf O O O O O O O O O Hf O O Hf Hf Hf Hf O O O O Hf O O O O Ti O O O O Ti O O O O Pr Ti O O Ti Pr O O O O Ti Ti O", "tags": "00010101100101010011101101110001011110000001000010010101011110101100010112121211111222221212111212222222112122211212121121221211112122121122211111111111111111111111111", "positions_angstrom": [[7.743, 0.365, 5.539], [9.655, 6.299, 8.158], [7.18, 1.645, 6.414], [9.792, 5.891, 11.153], [1.966, 5.513, 5.741], [2.72, 4.032, 9.637], [10.245, 7.582, 7.372], [2.838, 9.294, 10.164], [0.999, 2.575, 10.845], [6.762, 8.245, 5.344], [7.498, 1.3, 7.992], [10.198, 10.696, 10.849], [8.402, 5.485, 7.507], [10.378, 6.296, 17.451], [0.429, 5.288, 8.079], [6.818, 10.377, 14.692], [3.124, 0.401, 6.765], [3.268, 7.054, 7.503], [2.732, 0.497, 12.459], [1.816, 3.971, 10.97], [8.726, 4.89, 11.77], [9.973, 4.476, 5.787], [4.958, 7.405, 10.856], [3.823, 2.972, 17.348], [5.882, 6.712, 7.332], [2.737, 8.032, 12.584], [4.404, 8.816, 10.26], [7.489, 10.339, 10.075], [1.796, 0.036, 7.635], [5.55, 1.588, 6.214], [4.544, 6.226, 8.09], [4.076, 7.129, 12.257], [3.195, 3.532, 8.182], [9.368, 6.536, 9.712], [10.538, 7.598, 13.505], [1.047, 8.372, 15.923], [1.677, 7.274, 13.544], [1.057, 1.199, 8.53], [6.973, 10.341, 8.541], [4.412, 6.795, 5.205], [4.245, 4.676, 7.707], [9.366, 8.758, 5.353], [4.045, 2.17, 8.29], [5.081, 7.802, 17.413], [7.913, 9.271, 5.933], [8.308, 4.665, 6.11], [7.144, 5.593, 5.306], [2.264, 9.379, 8.681], [0.786, 5.207, 11.083], [2.872, 6.86, 5.925], [5.365, 10.351, 8.183], [4.765, 6.332, 9.686], [7.734, 9.245, 7.582], [2.64, 0.249, 10.834], [6.051, 6.814, 5.72], [9.203, 2.002, 9.73], [7.751, 3.126, 6.084], [8.626, 0.82, 10.725], [5.488, 3.708, 12.594], [3.915, 1.555, 12.64], [2.051, 8.214, 11.106], [1.903, 3.441, 7.17], [8.305, 1.28, 12.233], [0.908, 4.65, 6.647], [2.789, 3.931, 12.265], [4.047, 3.148, 12.976], [0.64, 10.018, 6.664], [0.274, 8.526, 6.173], [4.538, 0.976, 7.332], [0.268, 1.501, 9.917], [1.712, 7.989, 5.535], [6.43, 9.476, 13.368], [8.834, 4.478, 19.145], [2.19, 6.262, 21.698], [10.071, 2.659, 19.354], [10.163, 2.767, 21.491], [6.386, 9.237, 15.813], [2.19, 9.763, 21.7], [4.829, 2.801, 19.284], [7.203, 8.344, 17.745], [8.767, 4.494, 15.955], [9.917, 6.303, 19.365], [10.64, 0.798, 15.601], [3.656, 9.761, 23.098], [6.32, 1.018, 21.996], [7.436, 2.77, 21.699], [4.908, 6.268, 21.514], [6.32, 8.016, 21.996], [6.134, 10.162, 18.03], [4.951, 1.015, 23.471], [8.73, 8.124, 16.232], [7.766, 4.518, 23.515], [9.882, 9.646, 19.424], [6.058, 4.528, 19.31], [0.822, 4.447, 19.656], [7.433, 9.768, 21.701], [0.942, 2.393, 17.807], [3.656, 2.761, 23.098], [8.913, 2.767, 23.079], [10.205, 8.017, 23.446], [7.765, 1.019, 23.514], [10.161, 6.266, 21.491], [3.655, 6.262, 23.096], [4.908, 9.767, 21.515], [0.615, 7.96, 19.89], [10.191, 2.862, 16.006], [2.508, 8.011, 23.514], [8.644, 7.898, 19.199], [2.508, 4.512, 23.514], [4.951, 8.013, 23.471], [1.076, 1.012, 21.979], [2.683, 5.96, 17.422], [9.92, 0.759, 13.509], [1.076, 4.512, 21.976], [5.962, 1.227, 14.984], [2.508, 1.011, 23.519], [1.229, 6.399, 16.084], [8.913, 6.266, 23.078], [2.196, 4.051, 17.949], [8.753, 1.053, 19.768], [10.206, 4.513, 23.447], [8.796, 2.434, 17.588], [10.204, 1.016, 23.446], [4.951, 4.515, 23.472], [3.638, 1.116, 19.287], [4.909, 2.768, 21.515], [6.142, 1.129, 19.945], [5.985, 8.136, 19.814], [2.263, 10.7, 18.106], [3.432, 10.269, 16.523], [2.191, 2.76, 21.7], [4.844, 9.883, 19.5], [1.075, 8.013, 21.976], [8.912, 9.766, 23.079], [7.412, 4.19, 17.658], [7.435, 6.267, 21.699], [10.19, 9.129, 13.897], [6.275, 2.392, 17.781], [7.766, 8.016, 23.513], [6.32, 4.517, 21.997], [10.161, 9.766, 21.491], [3.435, 4.241, 19.536], [0.83, 0.878, 19.853], [4.492, 7.778, 14.635], [7.466, 1.001, 18.428], [8.385, 0.133, 14.847], [9.623, 2.669, 14.124], [9.921, 7.228, 12.091], [3.115, 9.1, 18.961], [10.136, 9.518, 16.031], [6.367, 7.417, 11.626], [3.138, 9.523, 13.084], [3.864, 3.201, 14.612], [0.479, 9.828, 17.785], [4.343, 6.408, 19.173], [5.975, 7.709, 13.446], [10.086, 6.478, 14.628], [8.515, 10.045, 17.785], [8.418, 6.366, 15.674], [7.604, 3.832, 13.348], [7.215, 6.535, 14.28], [1.132, 4.28, 16.045], [1.338, 0.945, 13.082], [7.331, 6.256, 17.268], [5.057, 2.675, 15.861], [4.564, 8.87, 16.083], [6.226, 3.99, 15.811]]}, "notes_on_the_results": {"known_limit": "Where our DFT code holds a lanthanide's 4f shell in the core, it uses pslibrary's PAW files with an added f projector. That projector was set by agreement with VASP, so a repeat in VASP isn't wholly independent. "}, "run_times": ["melt and quench of 2 cells with the learned potential PET-MAD, 64 runs (167 atoms): 2,218 to 6,392 s each on 4 vCPUs (AMD EPYC, Intel Xeon).", "r²SCAN relaxation in our DFT code, 128 runs (167 atoms): 130 to 1,013 s each on 16 vCPUs (AMD EPYC, Intel Xeon).", "HSE06 single point in our DFT code, 4 runs (167 atoms): 500 to 757 s each on 16 vCPUs (AMD EPYC)."]}